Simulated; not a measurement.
{"formula": "CaSc2Te4", "space_group": "Imma", "property": "electric field gradients and quadrupole couplings", "method": {"name": "r²SCAN+rVV10", "program": "dft", "known_error": "In our tests on 74 crystals, 83 quadrupole couplings of various elements lay typically 10% from the measured ones, and within 25% four times in five, though small ones can be far off."}, "notes": ["The gradients are for atoms at rest. Vzz is the tensor's principal value of largest size. A coupling is the size of eQVzz/h, for the isotope's tabulated quadrupole moment Q (Stone, IAEA, INDC(NDS)-0833, 2021). A site's number counts its element's sites in the structure's order.", "Spin–orbit coupling is left out, which can move the gradients at and beside Te. In our tests it moved some heavy elements' by next to nothing, and Bi's in Bi₂Se₃ by over half.", "The remaining notes are on the crystal's structure and ground state.", "The ground state's two gaps alone don't show whether spin–orbit coupling has inverted the bands.", "With spin–orbit coupling a gap in r²SCAN+rVV10 is usually too narrow, unless the bands are inverted, so it needn't be nearer the real one than the gap without."], "caution": "The crystal's structure or ground state is in some doubt; see the notes after the results.", "values": {"sites": {"Ca": {"Vzz_1e21_V_per_m2": -0.97, "asymmetry": 0.07, "isotope": "43Ca", "quadrupole_coupling_size_MHz": 0.952, "highest_NQR_line_MHz": 0.204}, "Sc1": {"Vzz_1e21_V_per_m2": -1.7, "asymmetry": 0.14, "Vzz_axis": "towards a neighbouring Te", "isotope": "45Sc", "quadrupole_coupling_size_MHz": 9.02, "highest_NQR_line_MHz": 1.93}, "Sc2": {"Vzz_1e21_V_per_m2": 0.93, "asymmetry": 0.14, "Vzz_axis": "along c (towards a neighbouring Te)", "isotope": "45Sc", "quadrupole_coupling_size_MHz": 4.92, "highest_NQR_line_MHz": 1.05}, "Te1": {"Vzz_1e21_V_per_m2": -4.7, "asymmetry": 0.3}, "Te2": {"Vzz_1e21_V_per_m2": -5.53, "asymmetry": 0.36}}}, "structure": {"cell": {"a": 8.496, "b": 8.587, "c": 11.879}, "sites": [["Ca", "4a", 0, 0, 0], ["Sc", "4b", 0, 0, 0.5], ["Sc", "4c", 0.25, 0.25, 0.25], ["Te", "8h", 0, 0.0107, 0.2575], ["Te", "8i", 0.2361, 0.25, 0.5008]], "relaxed_in": "r²SCAN+rVV10", "starting_structure": "a calculated one from the Alexandria database"}, "ground_state": {"method": "r²SCAN+rVV10", "program": "dft", "energy_above_hull_meV_per_atom": 27, "magnetic_order": "none"}, "notes_on_the_results": {"notes": ["The remaining notes are on the crystal's structure and ground state.", "In r²SCAN+rVV10, a gap as narrow as this crystal's is often half the real one, or less."]}, "run_times": {"this_property": ["r²SCAN+rVV10 single point with electric field gradients (14 atoms, 108 k-points): 16 s on 16 vCPUs (AMD EPYC)."]}}